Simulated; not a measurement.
{"formula": "CsScS2", "space_group": "R-3m", "property": "relaxed structure and formation energy", "method": {"name": "r²SCAN+rVV10", "program": "dft"}, "notes": ["A learned potential took the relaxation's first steps, and DFT finished it. No distortion of lower symmetry was looked for, except any that an order of spins or orbitals brings, so the crystal may be unstable against one.", "The hull is built from a list of measured and predicted phases of these elements, in the same method. Most of those were relaxed by a learned potential and then loosely by DFT, which in a few left the potential's cell as it was.", "In our tests the cohesive energies of 22 transition metals missed by 0.4 eV per atom on average, and a compound carries its elements' errors in proportion.", "The formation energy is relative to bcc Cs, hcp Sc (ferromagnetic in r²SCAN+rVV10, unlike the real metal; the moments lower that metal by about 40 meV per Sc atom) and orthorhombic S₈.", "The gap in r²SCAN+rVV10 is typically 20 to 30% too narrow, by our tests."], "caution": "Some of these results are doubtful; see the notes after them.", "structure": {"cell": {"a": 3.854, "c": 23.783}, "sites": [["Cs", "3a", 0, 0, 0], ["Sc", "3b", 0, 0, 0.5], ["S", "6c", 0, 0, 0.2249]], "relaxed_in": "r²SCAN+rVV10", "before_relaxation": {"source": "a calculated one from the Alexandria database", "space_group": "R-3m", "cell": {"a": 3.903, "c": 23.871}, "sites": [["Cs", "3a", 0, 0, 0], ["Sc", "3b", 0, 0, 0.5], ["S", "6c", 0, 0, 0.2245]]}}, "values": {"formation_energy_eV_per_atom": -2.011, "energy_above_hull_meV_per_atom": 0, "cohesive_energy_eV_per_atom": 4.8, "band_gap_eV": 1.93, "gap_is_direct": false, "least_direct_gap_eV": 2.72, "density_g_per_cm3": 3.94, "volume_Å3_per_atom": 25.5, "magnetic_order": "none", "dimensions_of_bonding": 3, "is_polar": false, "nearest_neighbours_Å": {"Sc–S": 2.62, "Cs–S": 3.41}, "neighbours": {"Cs": "6 S at 3.41 Å", "Sc": "6 S at 2.62 Å [ScS₆ octahedron, angles 85 to 95°]", "S": "3 Sc at 2.62 Å and 3 Cs at 3.41 Å"}, "shortest_distances_of_other_pairs_Å": {"Cs–Cs": 3.85, "Sc–Sc": 3.85}, "lowest_mixture_of_other_formulas": [{"formula": "CsSc3S5", "space_group": "Pnma", "share_of_atoms": 0.562, "formation_energy_eV_per_atom": -2.177, "structure_is_from": "OQMD"}, {"formula": "Cs3ScS3", "space_group": "C2/m", "share_of_atoms": 0.438, "formation_energy_eV_per_atom": -1.727, "structure_is_from": "Alexandria"}], "energy_above_that_mixture_meV_per_atom": -30}, "notes_on_the_results": {"notes": ["Through its 6 S, Sc shares edges with 6 Sc. That count leaves out Cs.", "Another structure of this formula, one built by analogy with a form of CsLuS₂, in space group P6_3/mmc, lies 3 meV per atom below the crystal, which counts as a tie, and has nearly the same volume.", "The relaxed crystal is itself among the listed phases, one built by analogy with a form of CsLuS₂.", "No moments survive from a start with parallel spins.", "The band gap is indirect, from Γ to the zone-boundary point k = (0, 0.5, 1). The least direct gap lies at a point near k = (0.3, 0, 1.25). Here k is in the reciprocal axes of the conventional cell."], "on_the_method": {"known_error": "On compounds with a large volume per atom in our tests, it missed measured formation enthalpies by 0.06 eV per atom and volumes by 1.7% on average. Its competing phases and elements may have used any of our builds. Put on one zero, their energies agreed within 0.13 meV per atom in nine of ten, but about one magnetic run in fifty ended in another state."}}, "run_times": {"relaxation_and_ground_state": ["The learned potential PET-MAD, first guess at the structure, which DFT may not use (4 atoms): 11 s on 4 vCPUs (Intel Xeon).", "r²SCAN+rVV10 single point, 2 runs (4 atoms): 3 s (100 k-points, spin-polarised) and 4 s (400 k-points) on 4 vCPUs (AMD EPYC).", "r²SCAN+rVV10 relaxation (4 atoms, 100 k-points, 6 steps): 7 s on 4 vCPUs (AMD EPYC).", "r²SCAN+rVV10 single point with band energies, 2 runs (4 atoms, 100 k-points): 4 s (bands at 39 k-points) and 5 s (bands at 80 k-points) on 4 vCPUs (AMD EPYC).", "Together these used 2.3 vCPU-minutes."]}}